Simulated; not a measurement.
{"fragment": "Si2Cl6", "formula": "Si2Cl6", "covered_by": "I*, 8 in the cell, or 5.2 a nm²", "face": "NbSi₂(10-12)", "about": "Part of a network of reactions for the thermal atomic layer deposition of NbSi2 on itself. The slab was cut from the crystal at rev-vdW-DF2's lattice (a = 4.810, c = 6.607 Å), and is 7.6 Å thick, with its lowest 52% of atoms held and Si outermost. In rev-vdW-DF2 it had the lowest surface energy, by only 1 to 3%, of 24 endings of 6 low-index faces that aren't polar, each in its smallest cell, at chemical potentials midway between those of the film's equilibria with its two neighbouring solids. In rev-vdW-DF2's tests of this slab with Cl, CO and an adatom, a finer k-mesh than the energies' moved an energy of adsorption by up to 0.006 eV (0.5%), a wider cell (where the site was the same) by 0.01 eV (1.0%), and more held layers by 0.03 eV (2.5%), where the percentages are of those energies' mean size.", "method": "Plane-wave PAW DFT in our DFT code. rev-vdW-DF2 made the structures and vibrations, from starts that learned potentials proposed, and r²SCAN+rVV10, optB88-vdW and RPBE are single points on those structures. optB88-vdW is close kin to rev-vdW-DF2, so their agreement shows little. RPBE has no dispersion, so it binds large fragments too weakly, to the slab and to each other. A star marks what is adsorbed. Energies are electronic, with no zero-point energy unless they say so. PET-MAD ran with D3 dispersion. The slab is Nb27Si60, with its lowest 45 atoms held, in a cell of 1.53 nm² by 27.5 Å, with a dipole correction. Its k-mesh is 2×2 shifted for structures and 3×3 shifted for energies, which are extrapolated from a Gaussian smearing of 0.2 eV. Each energy had a search for lower electronic states. rev-vdW-DF2's also tested for a magnet, and the other methods have spin only where it found one. In a bond or a structure the slab's atoms are marked (s) and the layer's (l), and z is from the slab's highest atom under the layer alone. Atoms count as bonded within 1.22 times the sum of their covalent radii plus 0.1 Å, and hollows of different stacking aren't told apart. Wavenumbers are with the slab held still, so by the reduced mass the stretch of a bond to one of its atoms is too low, by up to about half where that atom is much the lighter. The layer is held still too, so the stretch of a heavy atom's bond to one of its light atoms can be several times too low. The layer's copies are spectators, and whatever the equation names is added to them. Every structure has that same count, which stay whole on the slab but are arranged anew, and its energy is taken against the layer alone, as its own search arranged it, which needn't be the lowest way. What is added can squeeze the spectators into the rest of a small cell, which can cost more than on a wide face at this coverage. Only a metal atom that is added, bare or in a complex, may bond to spectators, and not if one of its ligands is their like. Any other bond to one counts as another species, and so as another step. Whether such a layer would form, or last at a process's temperature, isn't tested here.", "the_layer_alone_in_rev-vdW-DF2": {"copies_by_their_bonds": {"I to 1 Nb and 1 Si": 6, "I to 1 Si": 2}}, "known_errors": ["Against 9 binding energies of H, O and small molecules on Ru, Rh and Ir, derived from measurements, the mean absolute error was 0.33 eV (29% of the mean size) in rev-vdW-DF2, 0.49 (43%) in r²SCAN+rVV10, 0.33 (29%) in optB88-vdW and 0.29 (25%) in RPBE. In rev-vdW-DF2, all of them were too strong. RPBE's error is mostly that of NH₃ and two alkanes, which it binds too weakly or not at all. In rev-vdW-DF2, 7 differences between them of over 0.2 eV (0.61 on average) were 25% off, and 100% had the right sign. So rev-vdW-DF2 missed our pass mark (0.2 eV and 25%, with differences under 50% off and 85% right in sign). Trends between faces are barely tested. No measured case had a halogen, a precursor or a large ligand, or was on Mo or a compound.", "That check is of clean faces. Among spectators only two values were checked, water's binding among O on Ru and CO's barrier to burning among O on Rh (with 0.44 of a layer, against the measured 0.5), and the mean absolute error was 0.18 eV (20% of the mean size) in rev-vdW-DF2, 0.33 (37%) in r²SCAN+rVV10, 0.18 (21%) in optB88-vdW and 0.27 (30%) in RPBE. These are too few for a pass.", "A lower arrangement may exist. A fragment that is no step's reactant has seldom had such a start.", "Of 161 random states and tops on covered faces, a search twice as long from another seed found one lower by over 0.1 eV for 29 (18%), by 1.12 eV at most, and only a higher one for 25. It found one for 1 of the 2 that had none.", "In 14 random cases with no spin in the narrower cells, VASP's r²SCAN+rVV10 gave the saddles' heights over their two ends within 0.008 eV of this program's on average (1.0% of their mean size), and 0.04 eV at worst."], "search": "The learned potential PET-MAD relaxed 112 starts, and then 64 changes to the lowest. The starts brought the free molecule down onto the layer or into a hole in it, or took its poses from the clean face, so a lower form may lie behind a barrier. Another learned potential relaxed the lowest again. DFT relaxed 6 of the proposed structures.", "reaction": "Si2Cl6(g) → Si2Cl6*", "its_energy_eV": {"covered": {"rev-vdW-DF2": -0.58, "r²SCAN+rVV10": -0.61, "optB88-vdW": -0.78, "RPBE": 0.36, "range": "1.14 eV, 196% of their mean size (0.20 eV without RPBE)", "signs": "differ, but only by RPBE's"}, "clean": {"rev-vdW-DF2": -0.52, "r²SCAN+rVV10": -0.54, "optB88-vdW": -0.67, "RPBE": 0.43}}, "rise_from_the_clean_face_eV": {"rev-vdW-DF2": -0.06, "r²SCAN+rVV10": -0.07, "optB88-vdW": -0.11, "RPBE": -0.08, "range": "0.05 eV, of values near zero (0.05 eV without RPBE)", "signs": "agree"}, "in_rev-vdW-DF2": {"bonded": "no bond to the slab", "bonded_on_the_clean_face": "no bond to the slab", "bonds_to_the_slab_Å": "none, and the nearest contact is 3.17 Å", "own_bonds_Å": {"Cl1–Si2": 2.05, "Si2–Cl3": 2.05, "Si2–Cl4": 2.05, "Si2–Si5": 2.35, "Si5–Cl6": 2.06, "Si5–Cl7": 2.04, "Si5–Cl8": 2.04}, "bader_charge_e": -0.04, "bader_charges_e": {"Cl1": -0.72, "Si2": 2.15, "Cl3": -0.72, "Cl4": -0.72, "Si5": 2.14, "Cl6": -0.74, "Cl7": -0.72, "Cl8": -0.72}, "work_function_eV": {"the_layer_alone": 4.75, "with_it": 4.64}, "wavenumbers_cm-1": "6 14 21 21 29 30 37 61 71 115 117 126 163 165 196 199 226 330 431 552 565 573 579 591", "to_the_nearest_spectators_Å": ["Cl6–I(l) 3.88", "Cl1–I(l) 3.93", "Cl1–I(l) 4.05"], "structure_Å": "Cl1 0.00 0.00 5.08; Si2 -1.59 -1.18 5.61; Cl3 -1.20 -3.12 5.04; Cl4 -1.86 -1.10 7.63; Si5 -3.52 -0.46 4.49; Cl6 -3.42 -1.21 2.58; Cl7 -3.60 1.58 4.41; Cl8 -5.19 -1.19 5.41; I(l) -2.69 -4.83 1.38; I(l) 0.50 -1.25 1.39; I(l) -0.09 3.07 2.44"}, "run_times": ["a search for a fragment's layers with the learned potential PET-MAD (103 atoms): 1,825 s on 16 vCPUs (AMD EPYC).", "anneals by molecular dynamics, and relaxations with a learned potential, and not DFT (95 atoms): 102 s on one shared H100.", "relaxations with a learned potential, and not DFT, 2 runs (95 to 103 atoms): 1 to 2 s each on one shared H100.", "rev-vdW-DF2 relaxation of a slab in our DFT code, 11 runs (95 to 103 atoms): 78 to 353 s each on 16 vCPUs (AMD EPYC, Intel Xeon).", "rev-vdW-DF2 single point on a slab in our DFT code, with a search for lower electronic states, 4 runs (95 to 103 atoms): 45 to 891 s each on 16 vCPUs (AMD EPYC, Intel Xeon).", "a search for a fragment's poses with the learned potential PET-MAD (95 atoms): 624 s on 16 vCPUs (AMD EPYC).", "a search for a fragment's poses among spectators with the learned potential PET-MAD (103 atoms): 489 s on 16 vCPUs (AMD EPYC).", "r²SCAN+rVV10 single point on a slab in our DFT code, with a search for lower electronic states, 2 runs (95 to 103 atoms): 199 to 211 s each on 16 vCPUs (AMD EPYC).", "optB88-vdW single point on a slab in our DFT code, with a search for lower electronic states, 2 runs (95 to 103 atoms): 77 to 114 s each on 16 vCPUs (AMD EPYC, Intel Xeon).", "RPBE single point on a slab in our DFT code, with a search for lower electronic states, 2 runs (95 to 103 atoms): 66 to 89 s each on 16 vCPUs (Intel Xeon).", "rev-vdW-DF2 force constants of an adsorbate by finite differences in our DFT code, 2 runs (103 atoms): 383 to 1,168 s each on 16 vCPUs (AMD EPYC, Intel Xeon)."]}